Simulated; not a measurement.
{"compound": "Sc(C12H22NO2)3", "formula": "C36H66N3O6Sc", "g_per_mol": 681.9, "ligands_with_charges_guessed_from_their_bond_lengths": {"C12H22NO2": "CCC(C=C([O-])C(C)(C)C)=NCCOC, bound 2 by 1 N and 1 O, 1 by 1 N and 2 O in the start"}, "crystal": "This packing is hypothetical. The start is the measured structure of Er(C12H22NO2)3 (at 153 K, Nikki L. Edleman et al., 2002, doi:10.1021/ic020299h; COD 4318577), with its Er replaced by Sc. A real crystal of the compound, if there is one, may pack or join in another way, which would probably make it less volatile. As it's used here, it's in P2_1/c and is made of molecules, with 4 C36H66N3O6Sc in a primitive cell.", "method": "Plane-wave PAW DFT in VASP 6.6.1, at 520 eV, without spin–orbit coupling. rev-vdW-DF2 relaxed the crystal, with its cell and in its starting symmetry unless a mode at Γ proved clearly unstable, and the free molecule. r²SCAN-D4, r²SCAN+rVV10 and, in all but the dearest crystals, PBE0-D4 are single points on those structures. The compound is taken to stay this crystal and to evaporate whole: melting, other crystal forms, the loss of a ligand and decomposition weren't calculated, so a value doesn't show that it can be sublimed. Each molecule is in a cube that keeps it over 9 Å from its images, with a dipole correction. The crystal's k-mesh is 2×1×1 for its energies, in a primitive cell of 9.7×19.3×20.7 Å, and repeats over at least 10.5 Å for its relaxation. PBE0's exact exchange is cut off at 7 Å in both phases. No larger or smaller molecule was tried in the vapour. Its vibrations weren't calculated, so it has no vapour pressure, and the crystal's stability is untested.", "known_errors": ["In a check against measurements, rev-vdW-DF2 met our marks for enthalpies and temperatures, but missed our mark for changes between like compounds. They're mostly halides, carbonyls, cyclopentadienyls and β-diketonates, with no amide or alkoxide. Some vibrations, single points and gases' shapes were redone after its first scores.", "On 69 measured crystals the enthalpy's mean error was 13% in rev-vdW-DF2, 13% in r²SCAN-D4, 19% in r²SCAN+rVV10 and 11% in PBE0-D4, with biases of +8%, +3%, +17% and +3%. Part of that is the measurements', as two of one compound differ by 13% on average, in the 39 that have several. In rev-vdW-DF2 the change between 92 like pairs was off by 14 kJ/mol (81% of its mean size), with the right sign in 40 of the 53 changes of 10 kJ/mol or more.", "On 29, the kelvins at which a measured pressure is reached were off by 8%, 12%, 8% and 12%, in that order of methods, and the pressures by a mean 1.0, 1.6, 1.0 and 1.7 powers of ten. For the 16 metal-organics, hypothetical packings included, log10 of the calculated pressure over the measured one averaged +1.2, +1.9, +0.1 and +2.4, and 9 M(acac)3's entropies of sublimation were 12 to 20% too high, which r²SCAN+rVV10's high enthalpies offset.", "Hypothetical packings were off by 24% in 25 enthalpies and 15% in 6 temperatures, in rev-vdW-DF2. The worst temperature, ZrBr4's, was off by -44%.", "A second DFT program, our DFT code, repeated 44 early crystals' static energies on the same structures. It differed by a mean 1.5% in r²SCAN+rVV10, but was always lower in rev-vdW-DF2: by 4 to 7% for compounds with carbon, and by up to 18% for halides.", "In small crystals, 680 eV (six tested) or finer grids (five) moved the static energies by 0.6% at most. Another 3 Å on the least vacuum and the mesh's least repeat (eleven) moved them by up to 0.3%, or 2% in SbI3. A larger cell for the vibrations moved six crystals' entropies by up to 1.6%, and their lowest optical modes by up to 7%, but in 39 whose first cell had forces of over 0.04 eV/Å it moved the entropy by up to 6%, and in 17 of those a low mode by 10 to 58%. ", "For a random 30 early molecules of over 35 atoms, a longer search of the gas's shapes, from another seed, gained at most 0.6 kJ/mol (0.3% of the static energy). "], "spin": {"net_unpaired_electrons": "0", "about": "No other spin of the crystal's own molecule was calculated."}, "sublimation": [{"change": "Sc(C12H22NO2)3, crystal → Sc(C12H22NO2)3, gas", "static_energy_kJ_per_mol": {"rev-vdW-DF2": 187.1, "r²SCAN-D4": 164.9, "r²SCAN+rVV10": 198.4, "PBE0-D4": 148.8, "range": "49.6 kJ/mol, 28% of their mean size"}, "enthalpy_at_298_K_kJ_per_mol_guessed_as_2RT_less": {"rev-vdW-DF2": 182.1, "r²SCAN-D4": 159.9, "r²SCAN+rVV10": 193.4, "PBE0-D4": 143.8, "range": "49.6 kJ/mol, 29% of their mean size"}}], "parts_of_the_first_static_energy_kJ_per_mol": {"parting_the_rigid_molecules_in_rev-vdW-DF2": 204.1, "their_relaxing_in_the_gas_in_rev-vdW-DF2": -17.1, "the_D4_term_of_r²SCAN-D4": 123.6, "the_D4_term_of_PBE0-D4": 192.1}, "in_rev-vdW-DF2": {"mean_bonds_Å": {"relaxed_crystal": {"Sc–O": 2.167, "Sc–N": 2.385}, "gas": {"Sc–O": 2.21, "Sc–N": 2.342}}, "crystal": {"density_g_per_cm3": 1.179, "short_contacts_between_molecules_Å": {"O···H": 2.41, "C···H": 2.73, "H···H": 2.16}, "space_group": "P2_1/c", "hall_symbol": "-P 2ybc", "cell_Å_and_degrees": [20.654, 9.661, 19.26, 90.0, 92.153, 90.0], "fractional_sites": "Sc 0.7442 0.9790 0.9576; O 0.9166 0.1334 0.1062; O 0.8374 0.9808 0.7092; O 0.8031 0.8243 0.9215; O 0.7135 0.1689 0.9944; O 0.6748 0.8768 0.8943; O 0.7895 0.8900 0.0672; N 0.8539 0.0791 0.9688; N 0.7419 0.1092 0.8550; N 0.6625 0.9202 0.0339; C 0.9118 0.8951 0.9117; C 0.7031 0.3265 0.9010; C 0.5768 0.8550 0.9523; C 0.9074 0.0300 0.9429; C 0.7225 0.2380 0.8458; C 0.6010 0.8910 0.0201; C 0.8620 0.8004 0.9033; C 0.6975 0.2903 0.9699; C 0.6141 0.8445 0.8942; C 0.9156 0.0946 0.1772; C 0.9041 0.9794 0.6935; C 0.8474 0.8084 0.0739; C 0.9688 0.2094 0.8764; C 0.6425 0.3000 0.7483; C 0.5408 0.7415 0.1054; C 0.8563 0.5470 0.9256; C 0.9408 0.6328 0.8463; C 0.8234 0.6433 0.8088; C 0.6552 0.5353 0.9924; C 0.7178 0.4069 0.0852; C 0.6064 0.3273 0.0475; C 0.6315 0.7031 0.7872; C 0.5737 0.9330 0.7810; C 0.5192 0.7238 0.8292; C 0.8572 0.1980 0.0826; C 0.8270 0.0547 0.7724; C 0.9701 0.1129 0.9399; C 0.7137 0.3059 0.7744; C 0.5499 0.8869 0.0751; C 0.8573 0.2137 0.0040; C 0.7575 0.0289 0.7931; C 0.6852 0.9431 0.1054; C 0.7443 0.8538 0.1193; C 0.8721 0.6570 0.8710; C 0.6698 0.3915 0.0226; C 0.5841 0.7992 0.8236; H 0.9597 0.8660 0.8949; H 0.6893 0.4311 0.8856; H 0.5257 0.8277 0.9476; H 0.9612 0.0402 0.1902; H 0.8744 0.0245 0.1867; H 0.9116 0.1857 0.2118; H 0.9079 0.9340 0.6415; H 0.9329 0.9167 0.7318; H 0.9246 0.0852 0.6929; H 0.8677 0.8162 0.1277; H 0.8820 0.8495 0.0375; H 0.8363 0.6989 0.0620; H 0.9273 0.2810 0.8764; H 0.9650 0.1498 0.8277; H 0.0134 0.2717 0.8756; H 0.6355 0.3567 0.6991; H 0.6105 0.3462 0.7866; H 0.6265 0.1927 0.7393; H 0.5017 0.7414 0.1428; H 0.5854 0.7038 0.1323; H 0.5278 0.6668 0.0640; H 0.8932 0.5463 0.9687; H 0.8549 0.4434 0.9017; H 0.8085 0.5668 0.9470; H 0.9776 0.6422 0.8892; H 0.9534 0.7066 0.8052; H 0.9443 0.5274 0.8247; H 0.8330 0.7212 0.7685; H 0.7736 0.6583 0.8259; H 0.8272 0.5392 0.7858; H 0.6372 0.6030 0.0334; H 0.6173 0.5317 0.9505; H 0.6984 0.5856 0.9719; H 0.6965 0.4732 0.1251; H 0.7634 0.4559 0.0702; H 0.7294 0.3057 0.1088; H 0.5859 0.3929 0.0881; H 0.6152 0.2231 0.0690; H 0.5703 0.3186 0.0041; H 0.6775 0.7560 0.7775; H 0.6095 0.6681 0.7373; H 0.6424 0.6106 0.8192; H 0.6204 0.9856 0.7746; H 0.5414 0.0046 0.8078; H 0.5518 0.9104 0.7292; H 0.5240 0.6316 0.8628; H 0.5019 0.6895 0.7771; H 0.4815 0.7910 0.8498; H 0.8526 0.3011 0.1072; H 0.8158 0.1333 0.0975; H 0.8359 0.1669 0.7644; H 0.8611 0.0181 0.8139; H 0.9797 0.1723 0.9879; H 0.0106 0.0399 0.9359; H 0.7447 0.2592 0.7356; H 0.7286 0.4151 0.7797; H 0.5607 0.9618 0.1171; H 0.5035 0.9208 0.0506; H 0.8145 0.2748 0.9878; H 0.9000 0.2753 0.9909; H 0.7243 0.0512 0.7482; H 0.7520 0.9186 0.8055; H 0.6496 0.9186 0.1447; H 0.6993 0.0532 0.1118; H 0.7666 0.8734 0.1715; H 0.7323 0.7422 0.1149"}, "gas": {"Sc(C12H22NO2)3": {"search": "The learned potential OrbMol-v2 relaxed 72 shaken starts, with any groups turned, and no other isomer tried. DFT relaxed the shape that it has in the crystal's start, and the potential's lowest. The second ended lower, by 2.5 kJ/mol.", "ligand_atoms_at_bonding_distance": "Sc has 3 N and 4 O", "dipole_D": 3.19, "structure_Å": "Sc -0.032 0.166 0.377; O 3.355 -2.647 1.978; O -1.282 -2.171 -3.980; O -1.496 -1.266 0.420; O 1.739 1.236 0.494; O -1.463 1.419 -0.492; O 0.465 -0.855 2.747; N 1.221 -1.854 0.060; N 0.527 0.271 -1.864; N -0.604 1.580 2.119; C -0.624 -3.426 0.056; C 2.493 1.679 -1.697; C -2.550 2.665 1.185; C 0.770 -3.089 -0.024; C 1.511 0.929 -2.431; C -1.638 2.393 2.244; C -1.671 -2.543 0.251; C 2.531 1.862 -0.327; C -2.393 2.235 -0.125; C 3.889 -2.475 3.281; C -1.215 -3.557 -4.278; C 0.195 -2.198 3.165; C 1.888 -4.581 -1.759; C 1.065 2.354 -4.479; C -1.123 4.527 3.507; C -3.761 -2.539 1.603; C -3.323 -4.502 0.105; C -3.844 -2.262 -0.894; C 4.475 3.512 -0.637; C 4.275 2.156 1.452; C 2.600 3.969 0.959; C -4.034 1.544 -1.877; C -2.373 3.376 -2.325; C -4.325 3.787 -0.810; C 3.363 -1.422 1.240; C -0.208 -1.751 -3.136; C 1.677 -4.293 -0.265; C 1.663 1.044 -3.943; C -1.898 3.199 3.510; C 2.660 -1.624 -0.093; C -0.514 -0.320 -2.711; C 0.347 1.455 3.218; C 0.226 0.071 3.814; C -3.139 -2.990 0.267; C 3.485 2.867 0.339; C -3.294 2.746 -1.263; H -0.860 -4.483 -0.055; H 3.227 2.205 -2.304; H -3.365 3.347 1.417; H 4.946 -2.148 3.245; H 3.829 -3.445 3.792; H 3.311 -1.722 3.853; H -1.289 -4.169 -3.357; H -0.269 -3.815 -4.795; H -2.061 -3.791 -4.937; H 0.736 -2.414 4.104; H 0.546 -2.867 2.377; H -0.890 -2.336 3.326; H 2.352 -3.726 -2.276; H 0.931 -4.789 -2.260; H 2.542 -5.456 -1.897; H 1.520 3.225 -3.982; H -0.020 2.400 -4.299; H 1.235 2.447 -5.562; H -1.401 5.128 2.628; H -0.036 4.363 3.462; H -1.343 5.114 4.411; H -3.298 -3.070 2.452; H -4.841 -2.760 1.611; H -3.620 -1.458 1.748; H -2.831 -5.064 0.915; H -2.926 -4.859 -0.859; H -4.397 -4.746 0.133; H -3.400 -2.538 -1.865; H -3.753 -1.174 -0.773; H -4.914 -2.527 -0.913; H 3.960 4.087 -1.421; H 5.118 2.760 -1.121; H 5.129 4.209 -0.088; H 4.900 2.883 1.995; H 4.937 1.382 1.032; H 3.597 1.674 2.172; H 3.225 4.699 1.499; H 1.873 3.537 1.661; H 2.038 4.505 0.176; H -4.704 1.075 -1.138; H -3.325 0.783 -2.232; H -4.646 1.873 -2.733; H -1.618 2.649 -2.653; H -1.846 4.255 -1.918; H -2.963 3.700 -3.198; H -5.025 3.372 -0.068; H -4.918 4.115 -1.679; H -3.843 4.677 -0.377; H 4.411 -1.101 1.059; H 2.853 -0.634 1.822; H 0.758 -1.819 -3.683; H -0.144 -2.405 -2.250; H 2.639 -4.158 0.246; H 1.199 -5.169 0.201; H 1.207 0.188 -4.459; H 2.740 1.016 -4.176; H -2.976 3.413 3.560; H -1.658 2.618 4.414; H 2.799 -0.702 -0.679; H 3.171 -2.429 -0.647; H -0.719 0.285 -3.611; H -1.447 -0.336 -2.128; H 0.233 2.204 4.016; H 1.362 1.568 2.801; H 0.965 -0.095 4.623; H -0.792 -0.091 4.223"}}}, "run_times": ["r²SCAN single point on a molecule, to choose its spin, in VASP (112 atoms): 172 s on 32 vCPUs (AMD EPYC).", "rev-vdW-DF2 relaxation of a crystal and its cell in VASP (448 atoms): 7,475 s on 32 vCPUs (AMD EPYC).", "single points on a crystal, up to r²SCAN+rVV10, in VASP (448 atoms): 2,836 s on 32 vCPUs (AMD EPYC).", "single points on a crystal, up to PBE0, in VASP (448 atoms): 18,871 s on 32 vCPUs (AMD EPYC).", "rev-vdW-DF2 single point on a molecule in its crystal's shape, in VASP (112 atoms): 268 s on 32 vCPUs (AMD EPYC).", "a search of a molecule's shapes, with the learned potential OrbMol-v2 (112 atoms): 1,592 s on 8 vCPUs (AMD EPYC).", "rev-vdW-DF2 relaxation of a molecule in VASP, 2 runs (112 atoms): 1,300 to 2,458 s each on 32 vCPUs (AMD EPYC, Intel Xeon).", "single points on a molecule, up to r²SCAN+rVV10, in VASP (112 atoms): 890 s on 32 vCPUs (AMD EPYC).", "single points on a molecule, up to PBE0, in VASP (112 atoms): 2,311 s on 32 vCPUs (Intel Xeon)."]}